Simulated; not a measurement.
{"formula": "Ba2Pd2In3", "space_group": "C2/m", "property": "plasma frequency and Fermi velocity", "method": {"name": "r²SCAN", "program": "The DFT code and BoltzTraP2 26.3.1", "known_error": "In our tests on 28 metals, its plasma frequencies missed the measured ones by 13% in the median and were mostly too high, most of all in the magnets Fe and FeSn, at 1.7 and 2.6 times the measured."}, "notes": ["BoltzTraP2 interpolated the bands from 2143 irreducible k-points. The sums over the Fermi surface are at 300 K, without spin–orbit coupling. The plasma frequency is Drude's, unscreened. All electrons are taken to have one mean free path λ, which isn't calculated. Correlations that make electrons heavier are left out."], "values": {"plasma_frequency_eV": 3.39, "rms_fermi_velocity_1e5_m_per_s": 4.69, "resistivity_times_mean_free_path_1e-16_ohm_m2": 22.3, "lowest_plasma_frequency_eV": 2.75, "highest_plasma_frequency_eV": 4.06, "resistivity_times_mean_free_path_along_best_axis_1e-16_ohm_m2": 16.6, "resistivity_times_mean_free_path_along_worst_axis_1e-16_ohm_m2": 30.4}, "structure": {"cell": {"a": 12.033, "b": 4.495, "c": 8.246, "beta": 120.17}, "sites": [["Ba", "4i", 0.3647, 0, 0.2331], ["Pd", "4i", 0.3724, 0, 0.7958], ["In", "2a", 0, 0, 0], ["In", "4i", 0.1497, 0, 0.4371]], "relaxed_in": "r²SCAN", "starting_structure": "a calculated one from the Alexandria database"}, "ground_state": {"method": "r²SCAN", "program": "dft", "energy_above_hull_meV_per_atom": 34, "magnetic_order": "none"}, "notes_on_the_results": {"notes": ["The plasma frequency is 4.06 eV along b, 3.24 at 4° from the normal to the ab plane and 2.75 at 4° from a, with a root mean square of 3.39. On their own k-mesh, these sums have 0.55 states per eV and atom at the Fermi level.", "The resistivity times λ is 16.6 × 10⁻¹⁶ Ω m² along b, 24.1 at 5° from the normal to the ab plane and 30.4 at 5° from a, with a harmonic mean of 22.3."]}, "run_times": {"this_property": ["r²SCAN single point with band energies, 8 runs (7 atoms, 240 k-points): from 11 s (bands at 128 k-points) to 28 s (bands at 1,072 k-points) on 16 vCPUs (AMD EPYC), summing to 2.6 min.", "BoltzTraP2, band interpolation and Boltzmann transport, 4 runs (7 atoms, 5 bands): from 3 s (128 irreducible k-points) to 23 s (2,143 irreducible k-points) on 4 vCPUs (AMD EPYC), summing to 36 s.", "Together these used 44 vCPU-minutes."]}}